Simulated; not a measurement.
{"formula": "Zn2Sn2AsP3", "space_group": "C2", "property": "surface energy and band edges", "of": {"face": "(2 0 -1)", "terminations": ["half a plane of Zn, with P at 0.57 Å beneath it as cut", "half a plane of Zn, with P at 0.61 Å beneath it as cut"]}, "method": {"name": "r²SCAN on a slab, with HSE06 for the band edges that are marked so", "program": "dft", "known_error": "We haven't tested such a face's values against measurement."}, "notes": ["The surface stress is rough: in our test on one face of a metal, it went from 0.8 to 1.9 N/m with the mesh and the thickness.", "The cut leaves half of one plane on each side, and a face that ends in a whole plane can have very different values.", "The cut breaks 6.9 Zn–P (2.37 to 2.38 Å), 2.7 Sn–P (2.52 Å) and 1.4 Zn–As (2.47 Å) bonds per nm², for the two new faces together.", "The slab's two sides differ, so its energy and stress are their means, and any pair of numbers is in the order of the terminations.", "The slab is bare and stoichiometric. A learned potential (PET-OMat) chose its cut and starting positions, from which r²SCAN relaxed it, with its middle held. A reconstruction may have been missed.", "The values leave out spin–orbit coupling."], "caution": "Some of these results are doubtful; see the notes after them.", "structure": {"cell": {"a": 12.781, "b": 5.695, "c": 5.71, "beta": 116.55}, "sites": [["Zn", "4c", 0.1293, 0, 0.8695], ["Sn", "4c", 0.1256, 0.512, 0.379], ["As", "2a", 0, 0.229, 0], ["P", "2b", 0, 0.7797, 0.5], ["P", "4c", 0.2501, 0.2582, 0.7693]], "relaxed_in": "r²SCAN", "starting_structure": "a calculated one from the Open Quantum Materials Database", "slab": {"atoms": 64, "thickness_A": 20.4, "surface_cell": {"a": 6.99, "b": 10.67, "gamma": 77.2}}}, "values": {"mean_surface_energy_J_per_m2": 0.93, "ionisation_energy_eV": null, "electron_affinity_eV": null, "mean_tensile_surface_stress_averaged_over_directions_N_per_m": 0.9, "outer_atoms_move_out_from_slab_middle_A": [{"Zn": -0.78}, {"Zn": -0.98}]}, "ground_state": {"method": "r²SCAN", "program": "dft", "energy_above_hull_meV_per_atom": 3, "magnetic_order": "none"}, "notes_on_the_results": {"notes": ["Once relaxed, the slab seems to have an electric field inside, which tilts its levels from one face to the other. So its levels are unreliable, and aren't given as values.", "Relaxing forms new As–P bonds of 2.35 Å.", "It moves P atoms by up to 1.2 Å, so the values are of a face that has rearranged, and may no longer end as it was cut.", "The slab has no gap, because its faces have states of their own or charge passes between them. Moments or a larger reconstruction could open a gap and lower the energy.", "Another cut of this face gives 0.94 J/m².", "Another cut of this face, which the learned potential puts about as low or lower, wasn't calculated to the end or failed a check.", "The remaining notes are on the crystal's structure and ground state.", "At its size, the gap in r²SCAN is typically 20 to 40% too narrow, by our tests, and can be under half the real one."]}, "run_times": {"this_property": ["The learned potential PET-OMat, first guess at the structure, which DFT may not use (8 atoms): 9 s on 4 vCPUs (Intel Xeon).", "The learned potential PET-OMat, screening and relaxations of candidate slabs, 4 runs (at most 128 atoms): from 48 s (1 face) to 3.5 min (15 faces) on 16 vCPUs (Intel Xeon), summing to 6.0 min.", "r²SCAN single point, 32 runs: from 14 s (16 atoms, 105 k-points) to 6.4 min (64 atoms, 48 k-points, cell with vacuum) on 16 vCPUs (AMD EPYC), summing to 49 min.", "r²SCAN single point, 3 runs: from 13 s (8 atoms, 175 k-points) to 54 s (16 atoms, 90 k-points) on 4 vCPUs (AMD EPYC), summing to 87 s.", "r²SCAN relaxation in a fixed cell, 12 runs (cell with vacuum): from 53 s (48 atoms, 8 k-points, 5 steps) to 5.2 min (64 atoms, 24 k-points, 7 steps) on 16 vCPUs (AMD EPYC), summing to 27 min.", "HSE06 single point with band energies (8 atoms, 75 k-points, bands at 3 k-points): 26 s on 16 vCPUs (Intel Xeon).", "r²SCAN single point with band energies, 2 runs (8 atoms, bands at 1 k-point): 11 s (75 k-points) and 14 s (5×5×5 k-mesh) on 4 vCPUs (AMD EPYC).", "r²SCAN single point with band energies, 3 runs (64 atoms, 15 k-points, cell with vacuum): from 1.9 min (bands at 18 k-points) to 2.8 min (bands at 22 k-points) on 16 vCPUs (AMD EPYC), summing to 6.9 min.", "HSE06 single point, 5 runs (48 atoms, 6 k-points, cell with vacuum): 39 min to 2.4 h each on 16 vCPUs (AMD EPYC), summing to 7.0 h.", "Together these used 136 vCPU-hours.", "These runs were for 7 cuts of its faces together."]}}